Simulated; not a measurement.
{"formula": "La6AgSe5", "space_group": "C2/m", "property": "relaxed structure and formation energy", "method": {"name": "r²SCAN+rVV10", "program": "dft"}, "notes": ["A learned potential took the relaxation's first steps, and DFT finished it. No distortion of lower symmetry was looked for, except any that an order of spins or orbitals brings, so the crystal may be unstable against one.", "The hull is built from a list of measured and predicted phases of these elements, in the same method. Most of those were relaxed by a learned potential and then loosely by DFT, which in a few left the potential's cell as it was.", "In our tests the cohesive energies of 22 transition metals missed by 0.4 eV per atom on average, and a compound carries its elements' errors in proportion.", "The states at the Fermi level are averaged over about 0.1 eV.", "A label such as La1 counts that element's sites, in the structure's order.", "The formation energy is relative to fcc Ag, double hcp La and trigonal Se.", "Our list of phases has no other structure of this formula, so none was compared."], "structure": {"cell": {"a": 7.495, "b": 12.963, "c": 7.479, "beta": 109.5}, "sites": [["Ag", "2a", 0, 0, 0], ["La", "4i", 0.2541, 0, 0.7471], ["La", "8j", 0.2468, 0.3305, 0.7474], ["Se", "2d", 0, 0.5, 0.5], ["Se", "4g", 0, 0.3339, 0], ["Se", "4h", 0, 0.1662, 0.5]], "relaxed_in": "r²SCAN+rVV10", "before_relaxation": {"source": "a calculated one from the Alexandria database", "space_group": "C2/m", "cell": {"a": 7.525, "b": 13.019, "c": 7.504, "beta": 109.51}, "sites": [["Ag", "2a", 0, 0, 0], ["La", "4i", 0.2565, 0, 0.7453], ["La", "8j", 0.2445, 0.3287, 0.7452], ["Se", "2d", 0, 0.5, 0.5], ["Se", "4g", 0, 0.3338, 0], ["Se", "4h", 0, 0.1648, 0.5]]}}, "values": {"formation_energy_eV_per_atom": -1.912, "energy_above_hull_meV_per_atom": 23, "cohesive_energy_eV_per_atom": 5.42, "band_gap_eV": 0.0, "states_at_fermi_level_per_eV_per_atom": 0.58, "unenhanced_sommerfeld_coefficient_mJ_per_K2_per_mol_of_atoms": 1.37, "density_g_per_cm3": 6.48, "volume_Å3_per_atom": 28.54, "magnetic_order": "none", "dimensions_of_bonding": 3, "is_polar": false, "nearest_neighbours_Å": {"La–Se": 3.01, "Ag–La": 3.1}, "neighbours": {"Ag": "6 La at 3.10 Å [octahedron]", "La1": "5 Se (1 at 3.01, 2 at 3.05 and 2 at 3.06 Å) and 1 Ag at 3.10 Å", "La2": "5 Se (1 at 3.02, 2 at 3.05 and 2 at 3.06 Å) and 1 Ag at 3.10 Å", "Se1": "6 La (2 at 3.01 and 4 at 3.06 Å)", "Se2": "6 La at 3.05 Å", "Se3": "6 La (2 at 3.02 and 4 at 3.06 Å)"}, "lowest_mixture_of_other_formulas": [{"formula": "LaSe", "space_group": "Fm-3m", "share_of_atoms": 0.833, "formation_energy_eV_per_atom": -2.274, "structure_is_from": "the Materials Project"}, {"formula": "LaAg", "space_group": "Pm-3m", "share_of_atoms": 0.167, "formation_energy_eV_per_atom": -0.242, "structure_is_from": "the Materials Project"}], "energy_above_that_mixture_meV_per_atom": 23}, "notes_on_the_results": {"notes": ["Through its 5 Se, each La shares edges with 8 La, and corners with 9 La (La–Se–La 91 to 180°). That count leaves out Ag.", "The relaxed crystal is itself among the listed phases, one from Alexandria.", "No lower state came from starting with parallel spins."], "on_the_method": {"known_error": "On compounds with a large volume per atom in our tests, it missed measured formation enthalpies by 0.06 eV per atom and volumes by 1.7% on average. Its competing phases and elements may have used any of our builds. Put on one zero, their energies agreed within 0.13 meV per atom in nine of ten, but about one magnetic run in fifty ended in another state."}}, "run_times": {"relaxation_and_ground_state": ["The learned potential PET-MAD, first guess at the structure, which DFT may not use (12 atoms): 12 s on 4 vCPUs (Intel Xeon).", "r²SCAN+rVV10 single point (12 atoms, 3×3×3 k-mesh, spin-polarised): 37 s on 4 vCPUs (AMD EPYC).", "r²SCAN+rVV10 single point, 4 runs (12 atoms): from 8 s (96 k-points, light settings) to 21 s (96 k-points, spin-polarised, light settings) on 16 vCPUs (AMD EPYC), summing to 64 s.", "r²SCAN+rVV10 relaxation (12 atoms, 5×5×5 k-mesh, 5 steps): 24 s on 16 vCPUs (AMD EPYC).", "r²SCAN+rVV10 single point with band energies (12 atoms, 135 k-points, bands at 211 k-points): 22 s on 16 vCPUs (AMD EPYC).", "Together these used 33 vCPU-minutes."]}}